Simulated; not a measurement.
{"formula": "Sn3S2Br2", "space_group": "C2/m", "property": "band gap", "method": {"name": "HSE06, without phonons or spin–orbit coupling, but for the values that name the coupling", "program": "dft", "known_error": "In our tests on 150 semiconductors to which it gave 1 to 4 eV, HSE06 missed the measured gap by 0.3 eV on average, and was up to about 1 eV too narrow in ionic ones."}, "notes": ["HSE06's band edges were sought on its k-mesh, at points where the ground state's bands lie at or near their edges, and where its own levels pointed to a narrower gap. So a place that symmetry doesn't fix is usually taken from those bands, and is only rough.", "The change that spin–orbit coupling makes to the gap is from HSE06 made self-consistent with it.", "Coordinates of k are in the reciprocal axes of the conventional cell."], "values": {"band_gap_eV": 1.35, "gap_type": "indirect", "valence_top_at": "near k = (0.63, 0, 0.12)", "conduction_bottom_at": "zone-boundary point k = (1, 0, −0.5)", "least_direct_gap_eV": 1.72, "least_direct_gap_at": "near k = (0.57, 0, 0.13)", "band_gap_with_spin_orbit_eV": 1.31, "least_direct_gap_with_spin_orbit_eV": 1.66}, "structure": {"cell": {"a": 16.134, "b": 4.07, "c": 6.263, "beta": 105.59}, "sites": [["Sn", "2a", 0, 0, 0], ["Sn", "4i", 0.2487, 0, 0.7671], ["S", "4i", 0.1629, 0, 0.3398], ["Br", "4i", 0.4217, 0, 0.227]], "relaxed_in": "r²SCAN+rVV10", "starting_structure": "a calculated one from the Alexandria database"}, "ground_state": {"method": "r²SCAN+rVV10", "program": "dft", "energy_above_hull_meV_per_atom": 40, "band_gap_eV": 1.03, "band_gap_with_spin_orbit_eV": 1.0, "magnetic_order": "none"}, "run_times": {"this_property": ["HSE06 single point with band energies, 2 runs (7 atoms): 8 s (30 k-points, bands at 3 k-points) and 24 s (100 k-points, bands at 7 k-points) on 16 vCPUs (AMD EPYC).", "HSE06+SOC single point with band energies (7 atoms, 30 k-points, bands at 3 k-points): 76 s on 16 vCPUs (AMD EPYC).", "Together these used 29 vCPU-minutes."]}}